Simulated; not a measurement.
{"material": "amorphous La₀.₆Ca₀.₄O₁.₃ on Ge", "family": "amorphous insulators on silicon, germanium and other cubic channels", "design": {"channel": "Ge", "host": "La", "guest": "Ca", "share": 0.4, "nitrogen": 0}, "what": "one periodic stack of amorphous La₀.₆Ca₀.₄O₁.₃ and Ge(001), with two interfaces", "formula": "Ca20La30Ge88O81", "method": "A stack is periodic, with two abrupt interfaces on Ge(001), and has no native oxide, interlayer, hydrogen or fixed charge. The insulator has just enough extra anions to take the electrons of the faces' cut bonds. The insulator was melted and quenched between the faces by the learned potential PET-MAD, with every mass set to 25 u, under restraints that keep the channel whole, its back bonds free of anions, the anions apart and the film unpolarised. Then r²SCAN relaxed it for up to about eight steps at one k-point, with the channel's inner planes held, and lined up the two sides by the potentials at their atoms. The insulator's edges are medians over 6 cells of the glass alone, which PET-MAD quenched and r²SCAN relaxed. They are from PBE0 with 1/ε∞ of exact exchange, in one snapshot of PET-MAD's zero-point and 300 K vibrations. The channel's edges are HSE06's at r²SCAN's lattice, with the valence edge raised as spin–orbit coupling raises r²SCAN's. The code is our DFT code, but for the channel's lattice and spin–orbit shift and the glass's ε∞, which are VASP's.", "check_against_measurements": {"summary": "This method failed its check, against internal photoemission from one group on 12 channels and photoemission from seven groups on silicon. Between channels, a change in the insulator's conduction edge over the channel's valence edge was 0.68 eV off (root mean square), where 0.5 was allowed and predicting no change gives 0.70. A change of insulator was 0.69 eV off for electrons, against 0.64, and 0.87 for holes, against 0.92. Without silica, both were about twice as far off as predicting no change. Against internal photoemission, the conduction edges of insulators other than silica lay 0.5 eV too low on silicon, on average, and 0.5 eV too high on germanium. Barriers for holes were 0.7 eV too high on average, and Al₂O₃'s and HfO₂'s on silicon 0.9 to 2.3 eV too high. Nine of the alloy channels weren't compared, SiGe among them. The channel's gap, which the barrier for electrons subtracts, is unchecked, as are the density, the permittivity and the bonds.", "properties": {}}, "caveats": ["The potential feels no long-range field, and it sets where the ions near the interface end up, and so the interface's dipole. Melting eight pairs again in r²SCAN moved their mean barriers by up to 0.7 eV, and the standard errors leave that out.", "A stack has a gap if r²SCAN gives it over 0.3 eV at its one k-point. The others are averaged in, and the mean is unsound if they are the majority.", "By our own rule, a cell is partly crystallised if its cations' strongest Bragg peak is over half a perfect crystal's. Glassy ones have 0.15 to 0.4 of it, and some lie between.", "The hybrid's gaps of these glasses can miss those of real films by about 2 eV either way. Silica's is 9.9 eV against a measured 8.9 (Afanas'ev and Stesmans, 2000)."], "against_photoemission": "This very pair wasn't compared. In the check's Hf₂La₂O₇ on Ge, the insulator's conduction edge over the channel's valence edge is 0.71 eV above one group's measured value, and the barrier for holes is 0.65 eV below what follows from that group's gap of the insulator. This design may miss by another amount.", "this_stack": {"electron_barrier_ev": 2.432, "hole_barrier_ev": 1.934, "r2scan_gap_at_one_k_point_ev": 0.954}, "mean_of_all_stacks": {"electron_barrier_ev": 2.456, "hole_barrier_ev": 1.91, "percent_with_a_gap": 80.0}, "partly_crystallised": false, "strongest_bragg_peak_of_the_cations": 0.267, "mean_atom_of_the_channel_faces": {"bonds_to_insulator_anions": 2.0, "bonds_to_insulator_cations": 0.0, "bonds_along_the_face": 0.0, "share_with_under_four_bonds": 0.0}, "largest_force_left_ev_angstrom": 0.338, "quench_ps": 14.4, "structure_from_learned_potential": {"lattice_angstrom": [[11.361, 0.0, 0.0], [0.0, 11.361, 0.0], [0.0, 0.0, 34.066]], "sites_fractional": [["Ge", 0.0168, 0.0077, 0.417], ["Ge", 0.2295, 0.2321, 0.4168], ["Ge", 0.9855, 0.4897, 0.4188], ["Ge", 0.2848, 0.7671, 0.4143], ["Ge", 0.4727, 0.9992, 0.4215], ["Ge", 0.7618, 0.2804, 0.4263], ["Ge", 0.5134, 0.5105, 0.4153], ["Ge", 0.7201, 0.7355, 0.4173], ["Ge", 0.1199, 0.3747, 0.3766], ["Ge", 0.3694, 0.1249, 0.3746], ["Ge", 0.1308, 0.8732, 0.3753], ["Ge", 0.3827, 0.6249, 0.3723], ["Ge", 0.6293, 0.3709, 0.3768], ["Ge", 0.8697, 0.1316, 0.382], ["Ge", 0.6164, 0.8854, 0.3787], ["Ge", 0.8722, 0.629, 0.3773], ["Ge", 0.9953, 0.2476, 0.3354], ["Ge", 0.2493, 0.9994, 0.3327], ["Ge", 0.0004, 0.7499, 0.3349], ["Ge", 0.2482, 0.4994, 0.3345], ["Ge", 0.4999, 0.2497, 0.3349], ["Ge", 0.7501, 0.0037, 0.3371], ["Ge", 0.5047, 0.7556, 0.3331], ["Ge", 0.7505, 0.5006, 0.3346], ["Ge", 0.125, 0.125, 0.2918], ["Ge", 0.375, 0.375, 0.2918], ["Ge", 0.125, 0.625, 0.2918], ["Ge", 0.375, 0.875, 0.2918], ["Ge", 0.625, 0.125, 0.2918], ["Ge", 0.875, 0.375, 0.2918], ["Ge", 0.625, 0.625, 0.2918], ["Ge", 0.875, 0.875, 0.2918], ["Ge", 0.0, 0.0, 0.2501], ["Ge", 0.25, 0.25, 0.2501], ["Ge", 0.0, 0.5, 0.2501], ["Ge", 0.25, 0.75, 0.2501], ["Ge", 0.5, 0.0, 0.2501], ["Ge", 0.75, 0.25, 0.2501], ["Ge", 0.5, 0.5, 0.2501], ["Ge", 0.75, 0.75, 0.2501], ["Ge", 0.125, 0.375, 0.2084], ["Ge", 0.375, 0.125, 0.2084], ["Ge", 0.125, 0.875, 0.2084], ["Ge", 0.375, 0.625, 0.2084], ["Ge", 0.625, 0.375, 0.2084], ["Ge", 0.875, 0.125, 0.2084], ["Ge", 0.625, 0.875, 0.2084], ["Ge", 0.875, 0.625, 0.2084], ["Ge", 0.0, 0.25, 0.1667], ["Ge", 0.25, 0.0, 0.1667], ["Ge", 0.0, 0.75, 0.1667], ["Ge", 0.25, 0.5, 0.1667], ["Ge", 0.5, 0.25, 0.1667], ["Ge", 0.75, 0.0, 0.1667], ["Ge", 0.5, 0.75, 0.1667], ["Ge", 0.75, 0.5, 0.1667], ["Ge", 0.125, 0.125, 0.1251], ["Ge", 0.375, 0.375, 0.1251], ["Ge", 0.125, 0.625, 0.1251], ["Ge", 0.375, 0.875, 0.1251], ["Ge", 0.625, 0.125, 0.1251], ["Ge", 0.875, 0.375, 0.1251], ["Ge", 0.625, 0.625, 0.1251], ["Ge", 0.875, 0.875, 0.1251], ["Ge", 0.0027, 0.9977, 0.0821], ["Ge", 0.2546, 0.247, 0.0819], ["Ge", 0.0029, 0.4974, 0.085], ["Ge", 0.2596, 0.742, 0.0826], ["Ge", 0.5012, 0.9999, 0.083], ["Ge", 0.7546, 0.245, 0.0838], ["Ge", 0.503, 0.4974, 0.08], ["Ge", 0.7513, 0.7484, 0.0825], ["Ge", 0.1328, 0.3819, 0.043], ["Ge", 0.3824, 0.1246, 0.0389], ["Ge", 0.1367, 0.8709, 0.0431], ["Ge", 0.3814, 0.6216, 0.0352], ["Ge", 0.6351, 0.3671, 0.041], ["Ge", 0.8739, 0.1211, 0.04], ["Ge", 0.625, 0.8742, 0.0414], ["Ge", 0.8776, 0.6162, 0.0433], ["Ge", 0.9908, 0.2709, 0.0052], ["Ge", 0.276, 0.9746, 0.9996], ["Ge", 0.0255, 0.7245, 0.0063], ["Ge", 0.2355, 0.5096, 0.9946], ["Ge", 0.5325, 0.2289, 0.9975], ["Ge", 0.73, 0.0113, 0.9977], ["Ge", 0.4941, 0.77, 0.9949], ["Ge", 0.7733, 0.4769, 0.9995], ["O", 0.1421, 0.88, 0.5307], ["Ca", 0.7664, 0.2185, 0.5334], ["La", 0.8242, 0.5485, 0.4996], ["O", 0.4022, 0.8142, 0.6887], ["O", 0.7166, 0.5405, 0.9571], ["La", 0.0698, 0.6872, 0.7707], ["O", 0.3786, 0.8765, 0.4379], ["La", 0.5636, 0.4378, 0.9086], ["O", 0.2468, 0.6915, 0.4574], ["O", 0.0539, 0.219, 0.9611], ["O", 0.3632, 0.2884, 0.6249], ["O", 0.7851, 0.945, 0.9551], ["O", 0.7741, 0.8204, 0.7937], ["O", 0.2054, 0.0367, 0.6915], ["O", 0.9662, 0.1646, 0.6295], ["O", 0.42, 0.2732, 0.7444], ["La", 0.5306, 0.4085, 0.7974], ["La", 0.8629, 0.9864, 0.7519], ["O", 0.1899, 0.3075, 0.6946], ["Ca", 0.7702, 0.7347, 0.9433], ["O", 0.2767, 0.2788, 0.4633], ["Ca", 0.2519, 0.3963, 0.7514], ["La", 0.2166, 0.0469, 0.4978], ["O", 0.869, 0.69, 0.8861], ["O", 0.202, 0.2476, 0.8748], ["O", 0.5322, 0.7468, 0.7669], ["O", 0.4565, 0.4727, 0.4619], ["Ca", 0.7737, 0.1343, 0.6577], ["O", 0.7322, 0.3517, 0.8929], ["Ca", 0.8446, 0.8858, 0.5068], ["O", 0.9884, 0.9314, 0.4611], ["O", 0.5657, 0.7546, 0.9493], ["O", 0.82, 0.1811, 0.72], ["O", 0.9397, 0.4214, 0.6888], ["La", 0.7392, 0.1681, 0.8539], ["Ca", 0.0743, 0.7558, 0.4821], ["O", 0.9286, 0.1237, 0.8918], ["O", 0.8657, 0.3097, 0.8211], ["La", 0.9084, 0.3591, 0.7552], ["O", 0.7461, 0.7729, 0.4664], ["O", 0.3266, 0.3923, 0.5398], ["O", 0.4822, 0.865, 0.539], ["Ca", 0.3999, 0.6812, 0.8223], ["O", 0.0611, 0.875, 0.8928], ["O", 0.6611, 0.6138, 0.5314], ["O", 0.8356, 0.0311, 0.5503], ["Ca", 0.7085, 0.5381, 0.5891], ["O", 0.9347, 0.7043, 0.5267], ["O", 0.1285, 0.6239, 0.9818], ["La", 0.9326, 0.3659, 0.6129], ["O", 0.0075, 0.8293, 0.7249], ["O", 0.4298, 0.3781, 0.8609], ["O", 0.7828, 0.9374, 0.6772], ["O", 0.256, 0.7831, 0.7814], ["Ca", 0.356, 0.6807, 0.7351], ["O", 0.6178, 0.6195, 0.4333], ["Ca", 0.1231, 0.4782, 0.6732], ["O", 0.6312, 0.9984, 0.7493], ["O", 0.3524, 0.633, 0.533], ["La", 0.8745, 0.877, 0.8502], ["O", 0.6977, 0.4202, 0.7456], ["La", 0.2751, 0.23, 0.935], ["La", 0.5858, 0.8564, 0.7024], ["Ca", 0.0517, 0.1676, 0.6928], ["O", 0.3879, 0.8806, 0.9783], ["O", 0.036, 0.8623, 0.8085], ["O", 0.0168, 0.4694, 0.8869], ["La", 0.7109, 0.6428, 0.77], ["La", 0.2663, 0.4918, 0.4864], ["O", 0.575, 0.1985, 0.8116], ["La", 0.3487, 0.1816, 0.6827], ["O", 0.3526, 0.1341, 0.5362], ["O", 0.0994, 0.1421, 0.5411], ["O", 0.54, 0.5049, 0.618], ["O", 0.9014, 0.5578, 0.7862], ["Ca", 0.4772, 0.2527, 0.498], ["O", 0.482, 0.3031, 0.9556], ["Ca", 0.7482, 0.4856, 0.6814], ["La", 0.2138, 0.8739, 0.8451], ["La", 0.5182, 0.938, 0.9085], ["O", 0.8843, 0.3721, 0.9821], ["O", 0.2618, 0.4451, 0.9492], ["O", 0.6736, 0.9631, 0.867], ["La", 0.0431, 0.6629, 0.5861], ["O", 0.5875, 0.2117, 0.5579], ["La", 0.9986, 0.0026, 0.9398], ["Ca", 0.5603, 0.3037, 0.6181], ["O", 0.2385, 0.6929, 0.6112], ["Ca", 0.1997, 0.4416, 0.8533], ["O", 0.8587, 0.0586, 0.8142], ["O", 0.3231, 0.9757, 0.6045], ["Ca", 0.3004, 0.814, 0.5624], ["O", 0.4092, 0.1063, 0.8979], ["O", 0.0314, 0.1123, 0.7567], ["O", 0.2301, 0.0558, 0.8125], ["Ca", 0.1683, 0.9646, 0.7531], ["O", 0.6211, 0.1109, 0.9769], ["O", 0.4865, 0.0773, 0.4643], ["La", 0.8407, 0.5011, 0.8509], ["O", 0.4345, 0.8598, 0.8533], ["O", 0.6987, 0.2595, 0.4723], ["Ca", 0.2441, 0.8697, 0.6533], ["Ca", 0.5893, 0.906, 0.8065], ["O", 0.7474, 0.343, 0.634], ["O", 0.1179, 0.3562, 0.7979], ["La", 0.357, 0.5293, 0.5943], ["La", 0.5186, 0.7098, 0.5], ["O", 0.0238, 0.8356, 0.6211], ["La", 0.007, 0.0121, 0.583], ["O", 0.8676, 0.3979, 0.4394], ["O", 0.3779, 0.5236, 0.7832], ["O", 0.9632, 0.7787, 0.963], ["La", 0.0489, 0.1746, 0.8231], ["O", 0.7239, 0.6822, 0.7021], ["O", 0.6335, 0.5469, 0.8351], ["O", 0.2081, 0.0306, 0.9575], ["O", 0.2112, 0.6545, 0.859], ["O", 0.569, 0.1553, 0.6699], ["La", 0.0673, 0.6594, 0.9091], ["La", 0.4892, 0.0341, 0.5738], ["La", 0.3761, 0.1765, 0.8378], ["La", 0.6168, 0.1964, 0.7378], ["O", 0.1824, 0.5788, 0.7247], ["O", 0.1279, 0.1149, 0.4338], ["O", 0.1262, 0.4541, 0.6029], ["O", 0.8379, 0.4137, 0.5506], ["La", 0.232, 0.2573, 0.5762], ["Ca", 0.9323, 0.3121, 0.9169], ["O", 0.0358, 0.5484, 0.4641], ["La", 0.8938, 0.7748, 0.6713], ["O", 0.8815, 0.5961, 0.6237]]}, "structure_after_r2scan": {"lattice_angstrom": [[11.361, 0.0, 0.0], [0.0, 11.361, 0.0], [0.0, 0.0, 34.066]], "sites_fractional": [["Ge", 0.0163, 0.0162, 0.4133], ["Ge", 0.2344, 0.2319, 0.4136], ["Ge", 0.9822, 0.4836, 0.4156], ["Ge", 0.2779, 0.7716, 0.4139], ["Ge", 0.4787, 0.9913, 0.42], ["Ge", 0.7565, 0.2806, 0.4244], ["Ge", 0.5179, 0.5296, 0.416], ["Ge", 0.7419, 0.7306, 0.4145], ["Ge", 0.1224, 0.3735, 0.3748], ["Ge", 0.3734, 0.1199, 0.374], ["Ge", 0.1289, 0.8777, 0.3737], ["Ge", 0.3815, 0.6322, 0.3723], ["Ge", 0.6222, 0.3764, 0.3777], ["Ge", 0.8673, 0.1352, 0.38], ["Ge", 0.626, 0.882, 0.3793], ["Ge", 0.8757, 0.6214, 0.3726], ["Ge", 0.996, 0.2488, 0.334], ["Ge", 0.2504, 0.0003, 0.3315], ["Ge", 0.0018, 0.7501, 0.3332], ["Ge", 0.2505, 0.5013, 0.334], ["Ge", 0.4997, 0.2501, 0.3344], ["Ge", 0.751, 0.0033, 0.3357], ["Ge", 0.5075, 0.7579, 0.333], ["Ge", 0.7472, 0.4963, 0.333], ["Ge", 0.125, 0.125, 0.2918], ["Ge", 0.375, 0.375, 0.2918], ["Ge", 0.125, 0.625, 0.2918], ["Ge", 0.375, 0.875, 0.2918], ["Ge", 0.625, 0.125, 0.2918], ["Ge", 0.875, 0.375, 0.2918], ["Ge", 0.625, 0.625, 0.2918], ["Ge", 0.875, 0.875, 0.2918], ["Ge", 0.0, 0.0, 0.2501], ["Ge", 0.25, 0.25, 0.2501], ["Ge", 0.0, 0.5, 0.2501], ["Ge", 0.25, 0.75, 0.2501], ["Ge", 0.5, 0.0, 0.2501], ["Ge", 0.75, 0.25, 0.2501], ["Ge", 0.5, 0.5, 0.2501], ["Ge", 0.75, 0.75, 0.2501], ["Ge", 0.125, 0.375, 0.2084], ["Ge", 0.375, 0.125, 0.2084], ["Ge", 0.125, 0.875, 0.2084], ["Ge", 0.375, 0.625, 0.2084], ["Ge", 0.625, 0.375, 0.2084], ["Ge", 0.875, 0.125, 0.2084], ["Ge", 0.625, 0.875, 0.2084], ["Ge", 0.875, 0.625, 0.2084], ["Ge", 0.0, 0.25, 0.1667], ["Ge", 0.25, 0.0, 0.1667], ["Ge", 0.0, 0.75, 0.1667], ["Ge", 0.25, 0.5, 0.1667], ["Ge", 0.5, 0.25, 0.1667], ["Ge", 0.75, 0.0, 0.1667], ["Ge", 0.5, 0.75, 0.1667], ["Ge", 0.75, 0.5, 0.1667], ["Ge", 0.125, 0.125, 0.1251], ["Ge", 0.375, 0.375, 0.1251], ["Ge", 0.125, 0.625, 0.1251], ["Ge", 0.375, 0.875, 0.1251], ["Ge", 0.625, 0.125, 0.1251], ["Ge", 0.875, 0.375, 0.1251], ["Ge", 0.625, 0.625, 0.1251], ["Ge", 0.875, 0.875, 0.1251], ["Ge", 0.9999, 0.9996, 0.0825], ["Ge", 0.2512, 0.2496, 0.0825], ["Ge", 0.0004, 0.4992, 0.0854], ["Ge", 0.2565, 0.744, 0.0829], ["Ge", 0.4983, 0.002, 0.0837], ["Ge", 0.7513, 0.2478, 0.0839], ["Ge", 0.5002, 0.4992, 0.0807], ["Ge", 0.7494, 0.7498, 0.083], ["Ge", 0.1268, 0.3814, 0.0431], ["Ge", 0.3771, 0.126, 0.04], ["Ge", 0.1308, 0.8714, 0.0436], ["Ge", 0.376, 0.6225, 0.0357], ["Ge", 0.6291, 0.3691, 0.0411], ["Ge", 0.8705, 0.1233, 0.0403], ["Ge", 0.6212, 0.8762, 0.0424], ["Ge", 0.8729, 0.6167, 0.0437], ["Ge", 0.9834, 0.2739, 0.0044], ["Ge", 0.2679, 0.9792, 0.001], ["Ge", 0.0181, 0.7267, 0.0068], ["Ge", 0.2265, 0.5128, 0.9956], ["Ge", 0.5233, 0.2309, 0.9981], ["Ge", 0.723, 0.0148, 0.9989], ["Ge", 0.4858, 0.7752, 0.9968], ["Ge", 0.7669, 0.4789, 0.9997], ["O", 0.0786, 0.8734, 0.5284], ["Ca", 0.7425, 0.2001, 0.5332], ["La", 0.7999, 0.5377, 0.4978], ["O", 0.3697, 0.8159, 0.6877], ["O", 0.7068, 0.5459, 0.9588], ["La", 0.0426, 0.687, 0.7707], ["O", 0.3871, 0.8672, 0.4364], ["La", 0.5449, 0.4438, 0.9076], ["O", 0.2255, 0.7042, 0.4564], ["O", 0.0434, 0.2215, 0.9604], ["O", 0.3437, 0.2383, 0.6185], ["O", 0.7788, 0.9482, 0.9569], ["O", 0.7502, 0.8174, 0.7955], ["O", 0.1748, 0.0347, 0.6907], ["O", 0.9343, 0.1638, 0.6317], ["O", 0.3913, 0.2677, 0.7468], ["La", 0.5062, 0.4103, 0.7993], ["La", 0.8369, 0.9842, 0.7528], ["O", 0.1698, 0.3083, 0.6928], ["Ca", 0.7579, 0.7384, 0.9442], ["O", 0.2898, 0.2899, 0.457], ["Ca", 0.2274, 0.3944, 0.751], ["La", 0.1596, 0.0436, 0.4997], ["O", 0.8521, 0.6919, 0.8873], ["O", 0.1789, 0.2472, 0.8739], ["O", 0.5045, 0.744, 0.768], ["O", 0.4497, 0.5089, 0.4615], ["Ca", 0.7406, 0.1285, 0.6591], ["O", 0.7156, 0.3542, 0.8953], ["Ca", 0.8595, 0.8753, 0.5102], ["O", 0.9878, 0.9465, 0.4581], ["O", 0.5536, 0.757, 0.9512], ["O", 0.7905, 0.1778, 0.7209], ["O", 0.913, 0.4137, 0.6901], ["La", 0.7168, 0.1696, 0.8562], ["Ca", 0.0371, 0.7414, 0.4746], ["O", 0.9122, 0.1202, 0.8923], ["O", 0.8457, 0.3101, 0.8245], ["La", 0.8814, 0.3557, 0.7575], ["O", 0.8183, 0.7525, 0.4584], ["O", 0.2814, 0.3973, 0.5394], ["O", 0.4342, 0.8691, 0.5421], ["Ca", 0.376, 0.6759, 0.8237], ["O", 0.0459, 0.8754, 0.8931], ["O", 0.645, 0.6327, 0.5283], ["O", 0.8214, 0.0183, 0.5516], ["Ca", 0.6762, 0.5452, 0.5865], ["O", 0.9227, 0.6744, 0.5261], ["O", 0.1199, 0.626, 0.9824], ["La", 0.8945, 0.362, 0.6138], ["O", 0.9765, 0.8238, 0.7243], ["O", 0.4043, 0.3777, 0.8636], ["O", 0.7468, 0.9322, 0.6772], ["O", 0.2307, 0.7818, 0.7815], ["Ca", 0.3288, 0.6806, 0.7355], ["O", 0.6316, 0.6292, 0.4343], ["Ca", 0.0933, 0.4767, 0.6743], ["O", 0.6015, 0.995, 0.7517], ["O", 0.3274, 0.6361, 0.5306], ["La", 0.8542, 0.8805, 0.8514], ["O", 0.6703, 0.4202, 0.7481], ["La", 0.2635, 0.2352, 0.9327], ["La", 0.555, 0.8588, 0.7039], ["Ca", 0.0243, 0.1726, 0.6933], ["O", 0.3785, 0.8835, 0.9802], ["O", 0.0123, 0.8697, 0.8076], ["O", 0.9997, 0.4729, 0.8867], ["La", 0.6845, 0.6421, 0.7702], ["La", 0.2532, 0.494, 0.4833], ["O", 0.5545, 0.2047, 0.8132], ["La", 0.322, 0.1732, 0.6839], ["O", 0.3129, 0.1331, 0.5314], ["O", 0.0571, 0.1503, 0.5415], ["O", 0.5065, 0.495, 0.6116], ["O", 0.8763, 0.5561, 0.7868], ["Ca", 0.4563, 0.2287, 0.497], ["O", 0.4689, 0.301, 0.9565], ["Ca", 0.7222, 0.4796, 0.6827], ["La", 0.1934, 0.8744, 0.8436], ["La", 0.494, 0.9357, 0.9083], ["O", 0.8773, 0.3752, 0.9819], ["O", 0.2554, 0.449, 0.9508], ["O", 0.6516, 0.9626, 0.8691], ["La", 0.0101, 0.6513, 0.5873], ["O", 0.5593, 0.1947, 0.5562], ["La", 0.9891, 0.0045, 0.9398], ["Ca", 0.5337, 0.2966, 0.6151], ["O", 0.2075, 0.6919, 0.6089], ["Ca", 0.1771, 0.4416, 0.8508], ["O", 0.8304, 0.0602, 0.8147], ["O", 0.2371, 0.9763, 0.5977], ["Ca", 0.2501, 0.8104, 0.5584], ["O", 0.3896, 0.1054, 0.8964], ["O", 0.0053, 0.1118, 0.7563], ["O", 0.2097, 0.0555, 0.8105], ["Ca", 0.141, 0.9638, 0.7526], ["O", 0.6139, 0.1136, 0.9789], ["O", 0.5108, 0.0662, 0.4618], ["La", 0.8186, 0.5038, 0.8525], ["O", 0.4117, 0.8551, 0.854], ["O", 0.6985, 0.2615, 0.4709], ["Ca", 0.2044, 0.8638, 0.6529], ["Ca", 0.5672, 0.9006, 0.8083], ["O", 0.713, 0.3335, 0.6373], ["O", 0.0932, 0.3521, 0.7967], ["La", 0.3247, 0.5333, 0.5916], ["La", 0.4885, 0.7225, 0.5012], ["O", 0.991, 0.8257, 0.6223], ["La", 0.9873, 0.0089, 0.589], ["O", 0.8616, 0.3975, 0.4355], ["O", 0.3479, 0.5197, 0.7849], ["O", 0.9518, 0.7808, 0.9644], ["La", 0.0264, 0.1711, 0.823], ["O", 0.6908, 0.6786, 0.7029], ["O", 0.6041, 0.5442, 0.8406], ["O", 0.2006, 0.0362, 0.9594], ["O", 0.1901, 0.6542, 0.8589], ["O", 0.5359, 0.1418, 0.6723], ["La", 0.0514, 0.6597, 0.9088], ["La", 0.4261, 0.0415, 0.5779], ["La", 0.3535, 0.1767, 0.8356], ["La", 0.589, 0.1928, 0.7397], ["O", 0.1561, 0.5788, 0.7252], ["O", 0.1283, 0.1212, 0.431], ["O", 0.0929, 0.4493, 0.6054], ["O", 0.7982, 0.4087, 0.551], ["La", 0.1909, 0.261, 0.5767], ["Ca", 0.9209, 0.3116, 0.9155], ["O", 0.0357, 0.5366, 0.4607], ["La", 0.8579, 0.7704, 0.6716], ["O", 0.8429, 0.5879, 0.6249]]}, "definitions": "The barrier for holes is the channel's valence edge less the insulator's, and that for electrons is the insulator's conduction edge less the channel's. By our own rule, the glass's valence edge passes over one filled level for every 20 anions, which in oxides usually puts it 0.2 to 0.7 eV under the highest, and with nitrogen can put it further. Its conduction edge passes over up to as many empty levels that are spread over fewer than ten atoms.", "run_times": ["r²SCAN and HSE06 on the channel's crystal in our DFT code (8 atoms): 44 s on 16 vCPUs (Intel Xeon).", "melt, quench and vibrations of the glass with PET-MAD, 6 runs (99 atoms): 762 to 4,415 s each on 4 vCPUs (AMD EPYC, Intel Xeon).", "r²SCAN relaxation of the glass in our DFT code, 6 runs (99 atoms): 246 to 858 s each on 16 vCPUs (AMD EPYC, Intel Xeon).", "levels of the glass in our DFT code, once with HSE06 and twice with dielectric-dependent PBE0, 6 runs (99 atoms): 327 to 1,084 s each on 16 vCPUs (AMD EPYC, Intel Xeon).", "melt and quench of the insulator on the channel with PET-MAD, 10 runs (219 atoms): 725 to 1,985 s each on 16 vCPUs (AMD EPYC, Intel Xeon).", "r²SCAN relaxation of the stack in our DFT code, 10 runs (219 atoms): 311 to 862 s each on 16 vCPUs (AMD EPYC, Intel Xeon)."]}